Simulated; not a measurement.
{"formula": "BaLaMnTe4", "space_group": "P2_1/m", "property": "altermagnetism and spin splitting", "method": {"name": "r²SCAN+rVV10", "program": "dft", "known_error": "Its classing of a given order agreed with a second analysis for all 137 antiferromagnets in our tests, so it is as sure as the calculated order and structure."}, "notes": ["These values belong to the calculated collinear order, which may well not be the real one, and another order would have others.", "In the calculated order, spins are opposed in half of the Mn–Mn pairs at 5.46 Å and in all at 6.59 Å. The real crystal's pattern can be another.", "The values leave out spin–orbit coupling.", "The remaining notes are on the crystal's structure and ground state.", "The ground state leaves out spin–orbit coupling, which may narrow or close its gap.", "Without a U, the gap in r²SCAN+rVV10 of a compound with moments on an open d shell can be several times too narrow.", "r²SCAN+rVV10 can choose the wrong magnetic order, or give one to a crystal that really has none."], "caution": "The crystal's structure or ground state is in some doubt; see the notes after the results.", "structure": {"cell": {"a": 7.85, "b": 6.594, "c": 9.622, "beta": 107.51}, "sites": [["Ba", "2e", 0.2447, 0.25, 0.4378], ["La", "2e", 0.2385, 0.25, 0.9376], ["Mn", "2e", 0.7565, 0.25, 0.8172], ["Te", "2e", 0.9265, 0.25, 0.0993], ["Te", "2e", 0.9298, 0.25, 0.6217], ["Te", "4f", 0.4819, 0.5091, 0.7669]], "relaxed_in": "r²SCAN+rVV10", "starting_structure": "a calculated one from the Alexandria database"}, "values": {"is_altermagnet": false, "largest_spin_moment_within_a_sphere_μB": 4.15}, "ground_state": {"method": "r²SCAN+rVV10", "program": "dft", "energy_above_hull_meV_per_atom": 39, "magnetic_order": "antiferromagnetic"}, "notes_on_the_results": {"notes": ["It isn't an altermagnet, since a translation takes one spin's atoms to the other's, which makes the two spins' bands the same at every k-point. None of the orders that were searched is one.", "The remaining notes are on the crystal's structure and ground state.", "In its magnetic order, a distortion shifts atoms by up to 0.02 Å, which is averaged out in the structure that is given."]}}